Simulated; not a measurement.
{"material": "SnP₃ on SiGe(001)", "family": "metallic compounds on silicon and germanium", "design": {"semiconductor": "SiGe", "face": "(001)", "contact": "SnP3"}, "name": "SnP₃ on SiGe(001)", "semiconductor": "SiGe", "semiconductor_face": "(001)", "contact": "SnP3", "contact_structure": "relaxed from COD 1527463", "contact_space_group": "R-3m", "spin": "none, so any magnetic order is left out", "terminating_element": null, "segregated_element": null, "method": "Periodic cells of alternating semiconductor and contact, each with two interfaces and its own orientation of the contact, which takes the strain. The learned potential PET-MAD chose each cell's endings and arrangement. Our DFT code then relaxed all but the semiconductor's middle in r²SCAN (PAW, 480 eV). That build's own runs of the bulk crystals set its energies and levels against tables of the crystals' lattices, energies of formation and HSE06 band edges. Those tables and the comparison with measurements were made beforehand, with older builds of our DFT code. The potential searched cell 1 twice, on slabs with 6 and with 12 Å of the contact, and the first structure was kept unless the second was over 0.02 J/m² lower by that potential. A barrier joins r²SCAN's Fermi level to the bulk's HSE06 band edges through the electrostatic potential in that middle, with spin–orbit coupling in the valence edge. It and the interface energy are means of the cell's two interfaces. The interface energy is against the bulk semiconductor and the strained contact, whose strain energy is the learned potential's, at the chemical potentials given, which are in the middle of any range that is left free, and against the pure element for any added atoms. That with no reservoir has each cell at the potentials that favour it least, of those that the two crystals allow. A relaxation has settled once its forces are under 0.12 eV/Å and the next step promises under 0.03 eV, or once they are under 0.35 eV/Å and two steps have gained under 0.03 eV.", "check_against_measurements": {"summary": "This method failed its comparison with measurements on such contacts. Against published barriers of 12 compound contacts on Si and Ge, half of them sputtered nitrides and most with one reading, it was 0.30 eV off (root mean square). The difference between two contacts was 0.36 eV off, which is worse than the 0.26 eV of predicting none, and had the right sign in only 7 of 18 pairs that differ by 0.2 eV or more. Three of the nitrides, including the worst miss, had an amorphous layer at the interface, which the calculation lacks, but it fails without them too. SiGe and interface energies are unchecked. So these values are this method's, and aren't known to be a real contact's.", "properties": {}}, "notes": ["every interface is clean and at 0 K; the search lets the outer 3 to 4 Å of each crystal mix, which for a reactive metal can take up most or all of the contact, as that may be only 11 Å thick", "the search is short and can miss the lowest arrangement, and the barriers have no image lowering or band bending", "the k-mesh is shifted to leave out the zone's centre, so states at a band's very edge aren't sampled; a negative barrier means that the Fermi level lies in the band, and its size is rough", "VASP supplied the band edges' small steps from the k-mesh to the true extrema, and the spin–orbit shift", "SiGe is an ordered crystal, which stands for the alloy with equal parts"], "caution": "Some of these results are doubtful; see the notes after them.", "electron_barrier_eV": 0.41, "hole_barrier_eV": 0.62, "hse06_band_gap_eV": 1.03, "interface_energy_J_per_m2": 0.41, "interface_energy_with_no_reservoir_J_per_m2": 0.43, "values_are": "means over the cells", "cells_without_a_result": 0, "barrier_standard_error_eV": 0.12, "barrier_standard_error_is": "from these cells' scatter", "chemical_potentials_against_the_elements_eV": {"Si": 0.01, "Ge": 0.01, "Sn": -0.13, "P": -0.03}, "cells": [{"contact_face": "(10-11)", "contact_strains_percent": [5.9, -6.1], "area_angstrom2": 61.5, "formula": "Ge36P36Si40Sn12", "electron_barrier_eV": 0.65, "hole_barrier_eV": 0.38, "interface_energy_J_per_m2": 0.33, "rough_electron_barriers_at_the_semiconductors_upper_and_lower_faces_from_the_field_in_its_middle_eV": [0.71, 0.6], "k_mesh": [4, 4, 1], "largest_force_eV_per_angstrom": 0.043, "relaxation_settled": true, "thickest_mixed_layer_angstrom": 0.0, "contact_atoms": 48, "contact_atoms_over_3.6_angstrom_from_the_semiconductors": 34, "structure_from_the_learned_potential": {"lattice_angstrom": [[7.841, 0.0, 0.0], [0.0, 7.841, 0.0], [1.973, -0.555, 43.421]], "species": ["P", "P", "P", "P", "Sn", "Sn", "P", "P", "P", "P", "Sn", "Sn", "P", "P", "P", "P", "Si", "Si", "Si", "Si", "Ge", "Ge", "Ge", "Ge", "Si", "Si", "Si", "Si", "Ge", "Ge", "Ge", "Ge", "Si", "Si", "Si", "Si", "Ge", "Ge", "Ge", "Ge", "Si", "Si", "Si", "Si", "Ge", "Ge", "Ge", "Ge", "Si", "Si", "Si", "Si", "Ge", "Ge", "Ge", "Ge", "Si", "Si", "Si", "Si", "Ge", "Ge", "Ge", "Ge", "Si", "Si", "Si", "Si", "Ge", "Ge", "Ge", "Ge", "Si", "Si", "Si", "Si", "Ge", "Ge", "Ge", "Ge", "Si", "Si", "Si", "Si", "Ge", "Ge", "Ge", "Ge", "Si", "Si", "Si", "Si", "P", "P", "P", "P", "P", "P", "Sn", "Sn", "Sn", "Sn", "P", "P", "P", "P", "P", "P", "P", "P", "P", "P", "Sn", "Sn", "P", "P", "P", "P", "Sn", "Sn", "P", "P", "P", "P"], "cartesian_positions_angstrom": [[0.26, 0.928, -17.174], [4.179, 4.849, -17.174], [3.67, 0.927, -17.172], [7.59, 4.848, -17.171], [5.882, 2.546, -16.86], [1.962, 6.468, -16.859], [1.965, 2.349, -16.841], [5.885, 6.269, -16.84], [5.882, 2.506, -14.249], [1.961, 6.428, -14.248], [1.966, 2.32, -14.217], [5.887, 6.241, -14.216], [4.196, 3.938, -13.878], [3.647, 0.019, -13.876], [0.275, 0.018, -13.876], [7.567, 3.939, -13.875], [4.658, 3.929, -11.661], [3.182, 7.849, -11.66], [0.738, 7.85, -11.659], [7.103, 3.929, -11.659], [3.926, 1.967, -10.441], [3.916, 5.887, -10.441], [7.837, 1.966, -10.44], [7.846, 5.887, -10.439], [5.88, 5.978, -9.036], [1.961, 2.057, -9.036], [5.88, 1.871, -9.031], [1.96, 5.792, -9.03], [1.961, 7.845, -7.705], [5.883, 3.924, -7.705], [5.882, 7.844, -7.558], [1.96, 3.923, -7.558], [3.956, 3.922, -6.245], [3.886, 0.001, -6.244], [-0.034, 3.922, -6.244], [0.035, 0.001, -6.244], [3.921, 5.881, -4.852], [3.921, 1.96, -4.852], [0.0, 5.881, -4.852], [0.0, 1.96, -4.852], [5.881, 1.96, -3.465], [5.881, 5.881, -3.465], [1.96, 1.96, -3.465], [1.96, 5.881, -3.465], [5.881, 3.921, -2.079], [5.881, 0.0, -2.079], [1.96, 3.921, -2.079], [1.96, 0.0, -2.079], [0.0, 0.0, -0.693], [0.0, 3.921, -0.693], [3.921, 0.0, -0.693], [3.921, 3.921, -0.693], [0.0, 1.96, 0.693], [0.0, 5.881, 0.693], [3.921, 1.96, 0.693], [3.921, 5.881, 0.693], [1.96, 5.881, 2.079], [1.96, 1.96, 2.079], [5.881, 5.881, 2.079], [5.881, 1.96, 2.079], [1.96, 0.0, 3.465], [1.96, 3.921, 3.465], [5.881, 0.0, 3.465], [5.881, 3.921, 3.465], [3.921, 3.921, 4.852], [3.921, 0.0, 4.852], [7.841, 3.921, 4.852], [7.841, 0.0, 4.852], [3.92, 5.88, 6.246], [3.922, 1.959, 6.24], [7.842, 5.88, 6.24], [7.84, 1.959, 6.245], [5.885, 5.911, 7.633], [1.964, 1.991, 7.633], [1.955, 5.842, 7.637], [5.876, 1.922, 7.636], [5.883, 3.917, 8.95], [1.962, 7.838, 8.949], [1.96, 3.912, 9.097], [5.881, 7.834, 9.097], [4.013, 3.93, 10.422], [7.749, 3.897, 10.426], [0.092, 0.009, 10.422], [3.828, 7.816, 10.426], [3.924, 1.954, 11.789], [0.004, 5.875, 11.79], [3.911, 5.867, 11.868], [7.832, 1.946, 11.866], [1.992, 2.676, 13.05], [5.912, 6.595, 13.052], [5.839, 1.228, 13.08], [1.918, 5.15, 13.084], [2.203, 1.956, 15.187], [6.123, 5.875, 15.19], [1.74, 5.725, 15.287], [5.66, 1.804, 15.283], [3.976, 3.294, 15.494], [0.054, 7.213, 15.497], [3.924, 7.418, 15.624], [0.004, 3.497, 15.625], [3.95, 3.329, 18.141], [0.03, 7.249, 18.145], [3.932, 7.465, 18.236], [0.011, 3.546, 18.237], [1.726, 4.965, 18.518], [5.645, 1.044, 18.519], [6.145, 4.968, 18.524], [2.226, 1.047, 18.525], [2.234, 1.138, 20.744], [6.157, 5.061, 20.742], [5.639, 1.131, 20.744], [1.716, 5.054, 20.743], [3.933, 6.668, 21.058], [0.012, 2.748, 21.058], [3.939, 2.564, 21.028], [0.019, 6.489, 21.033], [3.937, 6.714, 23.734], [0.016, 2.791, 23.732], [3.938, 2.608, 23.693], [0.018, 6.529, 23.695], [2.24, 0.304, 24.026], [6.162, 4.223, 24.027], [5.636, 0.302, 24.027], [1.714, 4.222, 24.029]]}, "structure_relaxed_in_r2scan": {"lattice_angstrom": [[7.841, 0.0, 0.0], [0.0, 7.841, 0.0], [1.968, -0.663, 43.477]], "species": ["P", "P", "P", "P", "Sn", "Sn", "P", "P", "P", "P", "Sn", "Sn", "P", "P", "P", "P", "Si", "Si", "Si", "Si", "Ge", "Ge", "Ge", "Ge", "Si", "Si", "Si", "Si", "Ge", "Ge", "Ge", "Ge", "Si", "Si", "Si", "Si", "Ge", "Ge", "Ge", "Ge", "Si", "Si", "Si", "Si", "Ge", "Ge", "Ge", "Ge", "Si", "Si", "Si", "Si", "Ge", "Ge", "Ge", "Ge", "Si", "Si", "Si", "Si", "Ge", "Ge", "Ge", "Ge", "Si", "Si", "Si", "Si", "Ge", "Ge", "Ge", "Ge", "Si", "Si", "Si", "Si", "Ge", "Ge", "Ge", "Ge", "Si", "Si", "Si", "Si", "Ge", "Ge", "Ge", "Ge", "Si", "Si", "Si", "Si", "P", "P", "P", "P", "P", "P", "Sn", "Sn", "Sn", "Sn", "P", "P", "P", "P", "P", "P", "P", "P", "P", "P", "Sn", "Sn", "P", "P", "P", "P", "Sn", "Sn", "P", "P", "P", "P"], "cartesian_positions_angstrom": [[0.249, 0.948, -17.203], [4.17, 4.868, -17.203], [3.673, 0.947, -17.202], [7.593, 4.867, -17.203], [5.882, 2.582, -16.913], [1.962, 6.503, -16.913], [1.962, 2.345, -16.833], [5.882, 6.266, -16.833], [5.881, 2.482, -14.286], [1.96, 6.403, -14.286], [1.962, 2.307, -14.205], [5.882, 6.228, -14.205], [4.222, 3.916, -13.885], [3.621, -0.009, -13.884], [0.302, -0.005, -13.884], [7.542, 3.912, -13.883], [4.654, 3.92, -11.653], [3.19, 7.84, -11.653], [0.733, 7.84, -11.653], [7.11, 3.919, -11.652], [3.924, 1.958, -10.437], [3.918, 5.878, -10.436], [7.839, 1.957, -10.436], [7.845, 5.878, -10.436], [5.882, 5.979, -9.03], [1.961, 2.058, -9.03], [5.881, 1.858, -9.023], [1.961, 5.779, -9.023], [1.961, 7.841, -7.717], [5.882, 3.92, -7.717], [5.881, 7.837, -7.55], [1.961, 3.917, -7.55], [3.957, 3.921, -6.244], [3.885, -0.0, -6.244], [-0.036, 3.92, -6.244], [0.036, -0.0, -6.244], [3.921, 5.881, -4.852], [3.921, 1.96, -4.852], [0.0, 5.881, -4.852], [0.0, 1.96, -4.852], [5.881, 1.96, -3.465], [5.881, 5.881, -3.465], [1.96, 1.96, -3.465], [1.96, 5.881, -3.465], [5.881, 3.921, -2.079], [5.881, 0.0, -2.079], [1.96, 3.921, -2.079], [1.96, 0.0, -2.079], [0.0, 0.0, -0.693], [0.0, 3.921, -0.693], [3.921, 0.0, -0.693], [3.921, 3.921, -0.693], [0.0, 1.96, 0.693], [0.0, 5.881, 0.693], [3.921, 1.96, 0.693], [3.921, 5.881, 0.693], [1.96, 5.881, 2.079], [1.96, 1.96, 2.079], [5.881, 5.881, 2.079], [5.881, 1.96, 2.079], [1.96, 0.0, 3.465], [1.96, 3.921, 3.465], [5.881, 0.0, 3.465], [5.881, 3.921, 3.465], [3.921, 3.921, 4.852], [3.921, 0.0, 4.852], [7.841, 3.921, 4.852], [7.841, 0.0, 4.852], [3.921, 5.88, 6.248], [3.924, 1.96, 6.242], [7.845, 5.88, 6.242], [7.842, 1.959, 6.248], [5.888, 5.913, 7.634], [1.967, 1.993, 7.634], [1.958, 5.843, 7.641], [5.879, 1.923, 7.641], [5.888, 3.922, 8.946], [1.967, 7.842, 8.946], [1.965, 3.913, 9.109], [5.885, 7.833, 9.109], [4.024, 3.931, 10.419], [7.749, 3.9, 10.423], [0.103, 0.011, 10.419], [3.829, 7.821, 10.423], [3.939, 1.956, 11.79], [0.018, 5.877, 11.79], [3.918, 5.874, 11.867], [7.838, 1.953, 11.867], [1.997, 2.667, 13.046], [5.918, 6.588, 13.046], [5.855, 1.236, 13.085], [1.934, 5.156, 13.084], [2.2, 1.99, 15.198], [6.121, 5.91, 15.197], [1.726, 5.747, 15.288], [5.646, 1.826, 15.289], [3.975, 3.318, 15.491], [0.054, 7.239, 15.491], [3.903, 7.457, 15.599], [-0.018, 3.536, 15.599], [3.948, 3.328, 18.153], [0.027, 7.249, 18.152], [3.923, 7.514, 18.212], [0.002, 3.593, 18.212], [1.73, 4.987, 18.52], [5.651, 1.066, 18.52], [6.132, 4.991, 18.53], [2.211, 1.07, 18.529], [2.212, 1.165, 20.742], [6.132, 5.085, 20.742], [5.647, 1.158, 20.735], [1.726, 5.078, 20.735], [3.932, 6.701, 21.073], [0.011, 2.781, 21.072], [3.935, 2.574, 21.051], [0.014, 6.494, 21.051], [3.93, 6.672, 23.72], [0.01, 2.752, 23.72], [3.932, 2.548, 23.705], [0.011, 6.468, 23.706], [2.224, 0.244, 24.056], [6.145, 4.164, 24.056], [5.639, 0.24, 24.057], [1.719, 4.16, 24.056]]}}, {"contact_face": "(01-12)", "contact_strains_percent": [5.9, 5.4], "area_angstrom2": 92.2, "formula": "Ge48P42Si49Sn12", "electron_barrier_eV": 0.26, "hole_barrier_eV": 0.77, "interface_energy_J_per_m2": 0.39, "rough_electron_barriers_at_the_semiconductors_upper_and_lower_faces_from_the_field_in_its_middle_eV": [0.4, 0.12], "k_mesh": [4, 2, 1], "largest_force_eV_per_angstrom": 0.077, "relaxation_settled": true, "thickest_mixed_layer_angstrom": 1.0, "contact_atoms": 54, "contact_atoms_over_3.6_angstrom_from_the_semiconductors": 36, "structure_from_the_learned_potential": {"lattice_angstrom": [[7.841, 0.0, 0.0], [0.0, 11.762, 0.0], [-3.926, 3.627, 35.712]], "species": ["Sn", "Sn", "P", "P", "Sn", "Sn", "P", "P", "Si", "P", "P", "P", "P", "P", "P", "Ge", "Ge", "Ge", "Ge", "Ge", "Ge", "Si", "Si", "Si", "Si", "Si", "Si", "Ge", "Ge", "Ge", "Ge", "Ge", "Ge", "Si", "Si", "Si", "Si", "Si", "Si", "Ge", "Ge", "Ge", "Ge", "Ge", "Ge", "Si", "Si", "Si", "Si", "Si", "Si", "Ge", "Ge", "Ge", "Ge", "Ge", "Ge", "Si", "Si", "Si", "Si", "Si", "Si", "Ge", "Ge", "Ge", "Ge", "Ge", "Ge", "Si", "Si", "Si", "Si", "Si", "Si", "Ge", "Ge", "Ge", "Ge", "Ge", "Ge", "Si", "Si", "Si", "Si", "Si", "Si", "Ge", "Ge", "Ge", "Ge", "Ge", "Ge", "Si", "Si", "Si", "Si", "Si", "Si", "Ge", "Ge", "Ge", "Ge", "Ge", "Ge", "Si", "Si", "Si", "Si", "Si", "Si", "P", "P", "P", "P", "P", "P", "P", "P", "P", "Sn", "P", "Sn", "Sn", "P", "P", "Sn", "P", "P", "P", "P", "P", "P", "P", "P", "P", "P", "Sn", "Sn", "Sn", "Sn", "P", "P", "P", "P", "P", "P", "P", "P", "P", "P"], "cartesian_positions_angstrom": [[5.888, 5.686, -14.296], [5.887, 0.698, -15.172], [1.963, 10.885, -14.307], [1.964, 5.528, -14.245], [1.976, 8.172, -13.968], [1.973, 2.95, -13.658], [5.883, 8.011, -13.039], [5.885, 3.582, -12.833], [1.963, 0.518, -12.598], [7.762, 7.862, -11.848], [4.007, 7.868, -11.845], [3.988, 3.836, -11.732], [7.784, 3.834, -11.732], [4.036, 0.094, -11.81], [7.732, 0.091, -11.808], [7.799, 5.881, -10.44], [3.963, 5.883, -10.44], [3.931, 9.869, -10.445], [7.839, 9.862, -10.446], [3.963, 1.921, -10.295], [7.806, 1.921, -10.294], [1.96, 5.883, -9.102], [5.881, 5.89, -9.019], [5.884, 9.825, -9.053], [1.964, 9.784, -9.067], [1.963, 1.972, -8.984], [5.884, 1.952, -8.917], [1.961, 7.83, -7.666], [5.881, 7.863, -7.649], [1.961, 3.949, -7.639], [1.962, 11.74, -7.641], [5.881, 3.944, -7.6], [5.882, 11.734, -7.592], [3.911, -0.008, -6.234], [3.912, 3.932, -6.236], [3.917, 7.843, -6.255], [0.011, -0.008, -6.234], [0.008, 3.932, -6.236], [0.003, 7.843, -6.255], [3.921, 1.96, -4.852], [3.921, 5.881, -4.852], [3.921, 9.802, -4.852], [0.0, 1.96, -4.852], [0.0, 5.881, -4.852], [0.0, 9.802, -4.852], [5.881, 9.802, -3.465], [5.881, 1.96, -3.465], [5.881, 5.881, -3.465], [1.96, 9.802, -3.465], [1.96, 1.96, -3.465], [1.96, 5.881, -3.465], [5.881, 0.0, -2.079], [5.881, 3.921, -2.079], [5.881, 7.841, -2.079], [1.96, 0.0, -2.079], [1.96, 3.921, -2.079], [1.96, 7.841, -2.079], [0.0, 7.841, -0.693], [0.0, 0.0, -0.693], [0.0, 3.921, -0.693], [3.921, 7.841, -0.693], [3.921, 0.0, -0.693], [3.921, 3.921, -0.693], [0.0, 9.802, 0.693], [0.0, 1.96, 0.693], [0.0, 5.881, 0.693], [3.921, 9.802, 0.693], [3.921, 1.96, 0.693], [3.921, 5.881, 0.693], [1.96, 5.881, 2.079], [1.96, 9.802, 2.079], [1.96, 1.96, 2.079], [5.881, 5.881, 2.079], [5.881, 9.802, 2.079], [5.881, 1.96, 2.079], [1.96, 7.841, 3.465], [1.96, 0.0, 3.465], [1.96, 3.921, 3.465], [5.881, 7.841, 3.465], [5.881, 0.0, 3.465], [5.881, 3.921, 3.465], [3.921, 3.921, 4.852], [3.921, 7.841, 4.852], [3.921, 0.0, 4.852], [7.841, 3.921, 4.852], [7.841, 7.841, 4.852], [7.841, 0.0, 4.852], [3.892, 5.89, 6.219], [3.904, 9.801, 6.29], [3.902, 1.949, 6.221], [7.87, 5.89, 6.22], [7.858, 9.801, 6.29], [7.86, 1.949, 6.222], [5.88, 5.842, 7.528], [5.88, 1.931, 7.556], [1.96, 1.935, 7.643], [5.88, 9.802, 7.682], [1.96, 5.94, 7.664], [1.96, 9.812, 7.77], [5.879, 7.744, 8.933], [5.88, 3.889, 8.885], [1.961, 3.938, 8.954], [5.88, 0.046, 9.024], [1.958, 0.034, 9.161], [1.958, 7.842, 9.211], [7.809, 3.845, 10.271], [3.952, 3.845, 10.274], [7.705, 7.597, 10.47], [4.052, 7.596, 10.469], [3.988, 0.35, 10.466], [7.77, 0.351, 10.467], [7.784, 5.639, 11.637], [3.976, 5.64, 11.638], [0.124, 2.181, 11.717], [3.798, 2.179, 11.717], [4.194, 10.782, 12.32], [7.559, 10.786, 12.324], [7.014, 8.67, 12.36], [4.739, 8.669, 12.358], [5.881, 5.451, 12.711], [5.883, 2.356, 13.44], [5.875, 11.43, 13.583], [1.962, 4.718, 13.981], [1.956, 10.709, 14.058], [1.96, 7.436, 14.344], [1.956, 1.595, 14.494], [5.882, 6.198, 15.432], [3.705, 1.841, 15.81], [3.596, 7.687, 15.804], [0.212, 1.84, 15.816], [0.327, 7.682, 15.809], [0.275, 4.02, 16.244], [0.209, 9.876, 16.069], [3.641, 4.019, 16.246], [3.704, 9.882, 16.073], [1.957, 4.434, 17.666], [1.955, 10.169, 17.441], [5.879, 3.623, 18.01], [5.88, 9.7, 17.702], [1.963, 0.997, 17.801], [1.966, 7.1, 17.894], [5.878, 0.489, 18.297], [5.878, 6.314, 18.543], [7.66, 0.606, 19.653], [7.613, 6.66, 19.898], [4.1, 0.599, 19.658], [4.146, 6.663, 19.903], [4.17, 2.779, 20.049], [4.197, 8.924, 20.008], [7.588, 2.784, 20.05], [7.563, 8.923, 20.008]]}, "structure_relaxed_in_r2scan": {"lattice_angstrom": [[7.841, 0.0, 0.0], [0.0, 11.762, 0.0], [-3.923, 3.747, 35.751]], "species": ["Sn", "Sn", "P", "P", "Sn", "Sn", "P", "P", "Si", "P", "P", "P", "P", "P", "P", "Ge", "Ge", "Ge", "Ge", "Ge", "Ge", "Si", "Si", "Si", "Si", "Si", "Si", "Ge", "Ge", "Ge", "Ge", "Ge", "Ge", "Si", "Si", "Si", "Si", "Si", "Si", "Ge", "Ge", "Ge", "Ge", "Ge", "Ge", "Si", "Si", "Si", "Si", "Si", "Si", "Ge", "Ge", "Ge", "Ge", "Ge", "Ge", "Si", "Si", "Si", "Si", "Si", "Si", "Ge", "Ge", "Ge", "Ge", "Ge", "Ge", "Si", "Si", "Si", "Si", "Si", "Si", "Ge", "Ge", "Ge", "Ge", "Ge", "Ge", "Si", "Si", "Si", "Si", "Si", "Si", "Ge", "Ge", "Ge", "Ge", "Ge", "Ge", "Si", "Si", "Si", "Si", "Si", "Si", "Ge", "Ge", "Ge", "Ge", "Ge", "Ge", "Si", "Si", "Si", "Si", "Si", "Si", "P", "P", "P", "P", "P", "P", "P", "P", "P", "Sn", "P", "Sn", "Sn", "P", "P", "Sn", "P", "P", "P", "P", "P", "P", "P", "P", "P", "P", "Sn", "Sn", "Sn", "Sn", "P", "P", "P", "P", "P", "P", "P", "P", "P", "P"], "cartesian_positions_angstrom": [[5.882, 5.636, -14.0], [5.882, -0.262, -13.79], [1.961, 10.802, -14.322], [1.961, 5.484, -14.265], [1.961, 8.151, -13.869], [1.961, 2.939, -13.528], [5.881, 8.736, -13.182], [5.882, 3.186, -12.95], [1.961, 0.45, -12.619], [7.683, 8.196, -12.007], [4.08, 8.195, -12.006], [4.058, 3.677, -11.802], [7.706, 3.678, -11.802], [3.936, 0.054, -11.631], [7.828, 0.055, -11.631], [7.788, 5.922, -10.65], [3.976, 5.921, -10.65], [3.904, 9.845, -10.366], [7.86, 9.846, -10.366], [3.941, 1.944, -10.256], [7.822, 1.944, -10.256], [1.961, 5.888, -9.202], [5.882, 5.889, -9.134], [5.882, 9.818, -9.005], [1.961, 9.766, -8.978], [1.961, 2.004, -8.93], [5.882, 1.956, -8.892], [1.961, 7.768, -7.673], [5.882, 7.81, -7.68], [1.961, 4.016, -7.656], [1.961, 11.755, -7.616], [5.881, 3.99, -7.647], [5.881, 11.739, -7.57], [3.911, -0.005, -6.218], [3.919, 3.94, -6.25], [3.924, 7.831, -6.266], [0.01, -0.005, -6.218], [0.002, 3.94, -6.25], [-0.002, 7.831, -6.266], [3.921, 1.96, -4.852], [3.921, 5.881, -4.852], [3.921, 9.802, -4.852], [0.0, 1.96, -4.852], [0.0, 5.881, -4.852], [0.0, 9.802, -4.852], [5.881, 9.802, -3.465], [5.881, 1.96, -3.465], [5.881, 5.881, -3.465], [1.96, 9.802, -3.465], [1.96, 1.96, -3.465], [1.96, 5.881, -3.465], [5.881, 0.0, -2.079], [5.881, 3.921, -2.079], [5.881, 7.841, -2.079], [1.96, 0.0, -2.079], [1.96, 3.921, -2.079], [1.96, 7.841, -2.079], [0.0, 7.841, -0.693], [0.0, 0.0, -0.693], [0.0, 3.921, -0.693], [3.921, 7.841, -0.693], [3.921, 0.0, -0.693], [3.921, 3.921, -0.693], [0.0, 9.802, 0.693], [0.0, 1.96, 0.693], [0.0, 5.881, 0.693], [3.921, 9.802, 0.693], [3.921, 1.96, 0.693], [3.921, 5.881, 0.693], [1.96, 5.881, 2.079], [1.96, 9.802, 2.079], [1.96, 1.96, 2.079], [5.881, 5.881, 2.079], [5.881, 9.802, 2.079], [5.881, 1.96, 2.079], [1.96, 7.841, 3.465], [1.96, 0.0, 3.465], [1.96, 3.921, 3.465], [5.881, 7.841, 3.465], [5.881, 0.0, 3.465], [5.881, 3.921, 3.465], [3.921, 3.921, 4.852], [3.921, 7.841, 4.852], [3.921, 0.0, 4.852], [7.841, 3.921, 4.852], [7.841, 7.841, 4.852], [7.841, 0.0, 4.852], [3.893, 5.89, 6.22], [3.908, 9.803, 6.283], [3.904, 1.949, 6.223], [7.868, 5.89, 6.22], [7.853, 9.803, 6.283], [7.858, 1.949, 6.223], [5.881, 5.842, 7.529], [5.881, 1.932, 7.559], [1.96, 1.936, 7.639], [5.881, 9.804, 7.675], [1.96, 5.937, 7.658], [1.96, 9.824, 7.738], [5.881, 7.75, 8.931], [5.881, 3.894, 8.897], [1.96, 3.936, 8.952], [5.881, 0.042, 9.031], [1.96, 0.029, 9.155], [1.96, 7.869, 9.186], [7.816, 3.839, 10.28], [3.946, 3.839, 10.28], [7.719, 7.589, 10.45], [4.043, 7.59, 10.45], [3.983, 0.34, 10.47], [7.778, 0.34, 10.47], [7.787, 5.644, 11.624], [3.974, 5.644, 11.623], [0.145, 2.173, 11.726], [3.775, 2.173, 11.726], [4.19, 10.77, 12.319], [7.571, 10.77, 12.319], [7.007, 8.658, 12.349], [4.756, 8.659, 12.348], [5.881, 5.519, 12.698], [5.88, 2.331, 13.409], [5.881, 11.416, 13.574], [1.959, 4.71, 13.884], [1.96, 10.618, 14.088], [1.959, 7.366, 14.44], [1.96, 1.482, 14.424], [5.88, 6.198, 15.397], [3.704, 1.713, 15.757], [3.598, 7.625, 15.888], [0.215, 1.712, 15.756], [0.32, 7.625, 15.888], [0.248, 3.881, 16.191], [0.23, 9.799, 16.161], [3.671, 3.882, 16.191], [3.688, 9.799, 16.162], [1.959, 4.106, 17.605], [1.959, 10.089, 17.526], [5.88, 3.721, 18.048], [5.88, 9.732, 17.841], [1.959, 0.966, 17.802], [1.959, 6.77, 18.046], [5.88, 0.597, 18.25], [5.88, 6.389, 18.544], [7.637, 0.734, 19.625], [7.615, 6.756, 19.89], [4.123, 0.734, 19.626], [4.145, 6.756, 19.89], [4.122, 2.876, 20.137], [4.13, 8.97, 20.099], [7.637, 2.876, 20.136], [7.629, 8.97, 20.099]]}}, {"contact_face": "(11-20)", "contact_strains_percent": [6.4, -5.8], "area_angstrom2": 92.2, "formula": "Ge54P43Si60Sn12", "electron_barrier_eV": 0.32, "hole_barrier_eV": 0.71, "interface_energy_J_per_m2": 0.52, "rough_electron_barriers_at_the_semiconductors_upper_and_lower_faces_from_the_field_in_its_middle_eV": [0.41, 0.23], "k_mesh": [4, 4, 1], "largest_force_eV_per_angstrom": 0.1, "relaxation_settled": true, "thickest_mixed_layer_angstrom": 0.0, "contact_atoms": 55, "contact_atoms_over_3.6_angstrom_from_the_semiconductors": 36, "structure_from_the_learned_potential": {"lattice_angstrom": [[-3.921, 7.841, 0.0], [-7.841, -7.841, 0.0], [2.101, -0.018, 39.439]], "species": ["Sn", "P", "Sn", "P", "Sn", "Sn", "P", "P", "P", "P", "P", "P", "P", "P", "P", "Si", "Si", "Si", "Si", "Si", "Si", "Ge", "Ge", "Ge", "Ge", "Ge", "Ge", "Si", "Si", "Si", "Si", "Si", "Si", "Ge", "Ge", "Ge", "Ge", "Ge", "Ge", "Si", "Si", "Si", "Si", "Si", "Si", "Ge", "Ge", "Ge", "Ge", "Ge", "Ge", "Si", "Si", "Si", "Si", "Si", "Si", "Ge", "Ge", "Ge", "Ge", "Ge", "Ge", "Si", "Si", "Si", "Si", "Si", "Si", "Ge", "Ge", "Ge", "Ge", "Ge", "Ge", "Si", "Si", "Si", "Si", "Si", "Si", "Ge", "Ge", "Ge", "Ge", "Ge", "Ge", "Si", "Si", "Si", "Si", "Si", "Si", "Ge", "Ge", "Ge", "Ge", "Ge", "Ge", "Si", "Si", "Si", "Si", "Si", "Si", "Ge", "Ge", "Ge", "Ge", "Ge", "Ge", "Si", "Si", "Si", "Si", "Si", "Si", "Ge", "Ge", "Ge", "Ge", "Ge", "Ge", "Si", "Si", "Si", "Si", "Si", "Si", "P", "P", "P", "P", "P", "P", "P", "P", "P", "P", "P", "Sn", "Sn", "P", "Sn", "Sn", "P", "P", "P", "P", "P", "P", "P", "P", "Sn", "Sn", "Sn", "Sn", "P", "P", "P", "P", "P", "P", "P", "P", "P", "P", "P", "P"], "cartesian_positions_angstrom": [[-7.612, 2.209, -15.126], [-7.178, -6.248, -15.176], [-2.003, 1.803, -15.177], [-8.307, -1.584, -15.13], [-3.358, 5.648, -15.088], [-5.698, -2.212, -14.989], [-5.102, 1.36, -14.862], [-2.101, -2.096, -14.235], [-8.594, 0.029, -13.651], [-10.743, 0.072, -13.63], [-5.54, -0.101, -13.15], [-2.135, 3.874, -13.208], [-5.9, -4.086, -13.081], [-2.063, -0.171, -13.073], [-5.995, 3.931, -12.973], [-7.91, -3.872, -11.933], [-3.96, 3.875, -11.808], [-4.026, -3.848, -11.756], [-7.416, -0.011, -11.774], [-0.223, 0.034, -11.756], [-3.843, -0.027, -11.698], [-7.815, 1.98, -10.452], [-7.801, -1.981, -10.451], [-7.903, -5.797, -10.459], [-3.902, 5.864, -10.442], [-3.917, 1.97, -10.373], [-3.941, -1.964, -10.317], [-9.815, 1.939, -9.1], [-9.777, -1.924, -9.069], [-5.854, 5.882, -9.014], [-5.892, 1.96, -9.01], [-1.962, 1.993, -8.998], [-5.905, -1.98, -8.977], [-9.813, 0.013, -7.654], [-9.788, -3.879, -7.638], [-5.875, -3.965, -7.642], [-1.958, 0.01, -7.628], [-5.866, 3.922, -7.62], [-5.902, -0.001, -7.614], [-3.926, 0.0, -6.242], [-3.906, 3.927, -6.239], [-7.842, -7.839, -6.242], [-7.832, -3.923, -6.244], [-7.862, 0.006, -6.239], [-3.917, -3.925, -6.244], [-3.921, 1.96, -4.852], [-3.921, 5.881, -4.852], [-7.841, -5.881, -4.852], [-7.841, -1.96, -4.852], [-7.841, 1.96, -4.852], [-3.921, -1.96, -4.852], [-1.96, -1.96, -3.465], [-1.96, 1.96, -3.465], [-9.802, -1.96, -3.465], [-5.881, -5.881, -3.465], [-5.881, -1.96, -3.465], [-5.881, 1.96, -3.465], [-1.96, 0.0, -2.079], [-9.802, -3.921, -2.079], [-9.802, 0.0, -2.079], [-5.881, -3.921, -2.079], [-5.881, 0.0, -2.079], [-5.881, 3.921, -2.079], [-3.921, 3.921, -0.693], [-7.841, -7.841, -0.693], [-7.841, -3.921, -0.693], [-7.841, 0.0, -0.693], [-3.921, -3.921, -0.693], [-3.921, 0.0, -0.693], [-3.921, 5.881, 0.693], [-7.841, -5.881, 0.693], [-7.841, -1.96, 0.693], [-7.841, 1.96, 0.693], [-3.921, -1.96, 0.693], [-3.921, 1.96, 0.693], [-1.96, 1.96, 2.079], [-9.802, -1.96, 2.079], [-5.881, -5.881, 2.079], [-5.881, -1.96, 2.079], [-5.881, 1.96, 2.079], [-1.96, -1.96, 2.079], [-9.802, -3.921, 3.465], [-9.802, 0.0, 3.465], [-5.881, -3.921, 3.465], [-5.881, 0.0, 3.465], [-5.881, 3.921, 3.465], [-1.96, 0.0, 3.465], [0.0, 0.0, 4.852], [-7.841, -3.921, 4.852], [-7.841, 0.0, 4.852], [-3.921, -3.921, 4.852], [-3.921, 0.0, 4.852], [-3.921, 3.921, 4.852], [-7.831, -5.882, 6.242], [-7.843, -1.956, 6.249], [-7.838, 1.95, 6.251], [-3.931, -1.961, 6.241], [-3.917, 1.959, 6.238], [-3.926, 5.88, 6.235], [-1.967, -1.955, 7.619], [-1.954, 1.94, 7.621], [-9.815, -1.959, 7.628], [-5.869, 1.953, 7.636], [-5.883, -1.96, 7.648], [-5.88, -5.886, 7.648], [-1.955, 3.903, 8.989], [-5.896, 3.931, 8.998], [-1.961, -0.012, 9.033], [-9.853, -0.011, 9.04], [-5.832, -0.001, 9.045], [-5.873, -3.923, 9.044], [-7.846, 0.018, 10.344], [-3.925, 3.894, 10.35], [-7.86, -3.965, 10.411], [-3.903, -3.864, 10.443], [-0.054, -0.034, 10.489], [-3.866, -0.024, 10.492], [-7.783, -1.946, 11.689], [-7.865, 1.966, 11.727], [-3.944, 5.774, 11.801], [-3.958, 1.99, 11.792], [-7.944, -5.892, 11.88], [-3.807, -1.96, 11.955], [-9.74, -1.867, 13.018], [-5.898, -5.779, 13.104], [-5.947, 1.904, 13.136], [-5.888, -1.935, 13.153], [-2.092, 2.191, 13.29], [-5.743, 5.489, 13.399], [-9.837, 0.064, 14.277], [-5.837, -3.845, 14.445], [-9.719, -3.661, 14.454], [-5.962, 0.007, 14.456], [-6.024, 3.581, 14.589], [-2.78, 0.645, 14.856], [-1.075, -0.753, 14.849], [-7.985, -0.188, 15.369], [-7.761, -3.71, 15.481], [-8.307, 1.537, 16.736], [-4.86, 5.876, 16.718], [-5.533, 2.059, 16.833], [-7.532, -5.976, 16.84], [-2.636, 1.802, 16.747], [-9.876, -2.112, 16.883], [-4.315, -1.801, 16.992], [-6.124, -0.308, 18.546], [-0.732, -0.454, 18.326], [-8.294, 0.114, 18.433], [-2.838, 0.202, 18.3], [-7.516, -4.288, 18.863], [-5.598, 3.742, 18.838], [-9.723, -3.883, 18.944], [-7.785, 4.17, 18.921], [-6.445, -1.882, 20.622], [-4.57, 5.922, 20.602], [-2.829, 1.75, 20.561], [-8.546, 1.843, 20.507], [-7.274, -5.692, 20.553], [-5.453, 2.216, 20.458], [-9.822, -2.396, 20.591], [-3.892, -2.314, 20.665], [-7.441, -4.213, 22.185], [-5.423, 3.743, 22.073], [-9.635, -3.873, 22.237], [-7.617, 3.996, 22.237], [-0.609, -0.321, 22.688], [-6.411, -0.114, 22.657], [-2.736, -0.068, 22.872], [-8.66, 0.108, 22.614]]}, "structure_relaxed_in_r2scan": {"lattice_angstrom": [[-3.921, 7.841, 0.0], [-7.841, -7.841, 0.0], [2.109, -0.02, 39.453]], "species": ["Sn", "P", "Sn", "P", "Sn", "Sn", "P", "P", "P", "P", "P", "P", "P", "P", "P", "Si", "Si", "Si", "Si", "Si", "Si", "Ge", "Ge", "Ge", "Ge", "Ge", "Ge", "Si", "Si", "Si", "Si", "Si", "Si", "Ge", "Ge", "Ge", "Ge", "Ge", "Ge", "Si", "Si", "Si", "Si", "Si", "Si", "Ge", "Ge", "Ge", "Ge", "Ge", "Ge", "Si", "Si", "Si", "Si", "Si", "Si", "Ge", "Ge", "Ge", "Ge", "Ge", "Ge", "Si", "Si", "Si", "Si", "Si", "Si", "Ge", "Ge", "Ge", "Ge", "Ge", "Ge", "Si", "Si", "Si", "Si", "Si", "Si", "Ge", "Ge", "Ge", "Ge", "Ge", "Ge", "Si", "Si", "Si", "Si", "Si", "Si", "Ge", "Ge", "Ge", "Ge", "Ge", "Ge", "Si", "Si", "Si", "Si", "Si", "Si", "Ge", "Ge", "Ge", "Ge", "Ge", "Ge", "Si", "Si", "Si", "Si", "Si", "Si", "Ge", "Ge", "Ge", "Ge", "Ge", "Ge", "Si", "Si", "Si", "Si", "Si", "Si", "P", "P", "P", "P", "P", "P", "P", "P", "P", "P", "P", "Sn", "Sn", "P", "Sn", "Sn", "P", "P", "P", "P", "P", "P", "P", "P", "Sn", "Sn", "Sn", "Sn", "P", "P", "P", "P", "P", "P", "P", "P", "P", "P", "P", "P"], "cartesian_positions_angstrom": [[-7.677, 2.2, -15.085], [-7.18, -6.257, -15.179], [-2.015, 1.834, -15.12], [-8.297, -1.588, -15.144], [-3.408, 5.629, -15.024], [-5.647, -2.236, -14.957], [-5.163, 1.336, -14.831], [-2.139, -2.044, -14.229], [-8.622, -0.021, -13.643], [-10.757, 0.074, -13.621], [-5.558, -0.121, -13.12], [-2.097, 3.922, -13.188], [-5.89, -4.139, -13.093], [-2.066, -0.151, -13.024], [-5.99, 3.947, -13.001], [-7.877, -3.892, -11.91], [-3.949, 3.892, -11.83], [-4.019, -3.855, -11.776], [-7.437, -0.01, -11.765], [-0.212, 0.029, -11.725], [-3.857, -0.02, -11.667], [-7.832, 1.99, -10.448], [-7.776, -1.992, -10.428], [-7.904, -5.799, -10.427], [-3.886, 5.852, -10.43], [-3.918, 1.994, -10.375], [-3.937, -1.98, -10.314], [-9.819, 1.937, -9.072], [-9.765, -1.929, -9.051], [-5.85, 5.879, -9.01], [-5.895, 1.958, -9.012], [-1.969, 1.991, -8.986], [-5.886, -1.983, -8.959], [-9.808, 0.008, -7.641], [-9.788, -3.885, -7.629], [-5.873, -3.962, -7.629], [-1.957, 0.007, -7.626], [-5.867, 3.918, -7.621], [-5.897, 0.001, -7.613], [-3.923, -0.001, -6.242], [-3.908, 3.926, -6.238], [-7.84, -7.84, -6.242], [-7.832, -3.924, -6.239], [-7.854, 0.005, -6.238], [-3.913, -3.926, -6.241], [-3.921, 1.96, -4.852], [-3.921, 5.881, -4.852], [-7.841, -5.881, -4.852], [-7.841, -1.96, -4.852], [-7.841, 1.96, -4.852], [-3.921, -1.96, -4.852], [-1.96, -1.96, -3.465], [-1.96, 1.96, -3.465], [-9.802, -1.96, -3.465], [-5.881, -5.881, -3.465], [-5.881, -1.96, -3.465], [-5.881, 1.96, -3.465], [-1.96, 0.0, -2.079], [-9.802, -3.921, -2.079], [-9.802, 0.0, -2.079], [-5.881, -3.921, -2.079], [-5.881, 0.0, -2.079], [-5.881, 3.921, -2.079], [-3.921, 3.921, -0.693], [-7.841, -7.841, -0.693], [-7.841, -3.921, -0.693], [-7.841, 0.0, -0.693], [-3.921, -3.921, -0.693], [-3.921, 0.0, -0.693], [-3.921, 5.881, 0.693], [-7.841, -5.881, 0.693], [-7.841, -1.96, 0.693], [-7.841, 1.96, 0.693], [-3.921, -1.96, 0.693], [-3.921, 1.96, 0.693], [-1.96, 1.96, 2.079], [-9.802, -1.96, 2.079], [-5.881, -5.881, 2.079], [-5.881, -1.96, 2.079], [-5.881, 1.96, 2.079], [-1.96, -1.96, 2.079], [-9.802, -3.921, 3.465], [-9.802, 0.0, 3.465], [-5.881, -3.921, 3.465], [-5.881, 0.0, 3.465], [-5.881, 3.921, 3.465], [-1.96, 0.0, 3.465], [0.0, 0.0, 4.852], [-7.841, -3.921, 4.852], [-7.841, 0.0, 4.852], [-3.921, -3.921, 4.852], [-3.921, 0.0, 4.852], [-3.921, 3.921, 4.852], [-7.831, -5.881, 6.24], [-7.845, -1.954, 6.244], [-7.837, 1.951, 6.249], [-3.931, -1.961, 6.239], [-3.917, 1.961, 6.236], [-3.927, 5.88, 6.23], [-1.965, -1.958, 7.612], [-1.954, 1.945, 7.616], [-9.817, -1.961, 7.618], [-5.868, 1.955, 7.633], [-5.886, -1.962, 7.639], [-5.878, -5.885, 7.643], [-1.954, 3.908, 8.978], [-5.892, 3.933, 8.993], [-1.965, -0.012, 9.014], [-9.85, -0.014, 9.025], [-5.839, -0.004, 9.034], [-5.874, -3.92, 9.036], [-7.85, 0.009, 10.332], [-3.916, 3.903, 10.334], [-7.861, -3.959, 10.396], [-3.901, -3.868, 10.424], [-0.054, -0.03, 10.454], [-3.87, -0.024, 10.465], [-7.786, -1.946, 11.688], [-7.877, 1.965, 11.7], [-3.937, 5.792, 11.784], [-3.95, 1.992, 11.763], [-7.936, -5.898, 11.851], [-3.802, -1.962, 11.94], [-9.742, -1.846, 13.025], [-5.899, -5.797, 13.092], [-5.947, 1.901, 13.089], [-5.887, -1.96, 13.142], [-2.083, 2.194, 13.258], [-5.733, 5.481, 13.383], [-9.822, 0.075, 14.334], [-5.882, -3.868, 14.462], [-9.761, -3.659, 14.437], [-5.934, 0.017, 14.414], [-6.133, 3.575, 14.55], [-2.773, 0.612, 14.814], [-1.041, -0.767, 14.842], [-7.92, -0.151, 15.36], [-7.82, -3.714, 15.477], [-8.232, 1.551, 16.749], [-4.808, 5.862, 16.739], [-5.515, 2.129, 16.76], [-7.57, -6.008, 16.812], [-2.652, 1.764, 16.72], [-9.849, -2.076, 16.891], [-4.401, -1.75, 17.016], [-6.082, -0.271, 18.632], [-0.76, -0.48, 18.327], [-8.22, 0.14, 18.45], [-2.845, 0.188, 18.271], [-7.516, -4.282, 18.867], [-5.603, 3.774, 18.781], [-9.701, -3.884, 18.936], [-7.775, 4.211, 18.894], [-6.48, -1.923, 20.635], [-4.651, 5.911, 20.628], [-2.784, 1.764, 20.544], [-8.497, 1.863, 20.534], [-7.238, -5.649, 20.574], [-5.417, 2.239, 20.403], [-9.871, -2.419, 20.606], [-3.902, -2.336, 20.68], [-7.426, -4.188, 22.226], [-5.445, 3.659, 22.082], [-9.609, -3.842, 22.273], [-7.623, 3.983, 22.259], [-0.637, -0.276, 22.679], [-6.414, -0.125, 22.657], [-2.758, -0.064, 22.885], [-8.641, 0.096, 22.621]]}}], "notes_on_the_results": {"notes": ["at electron barriers under 0.13 eV the Fermi level is inside r²SCAN's own conduction band, whose electrons may hold the barrier up"]}, "run_times": ["structure search with the learned potential PET-MAD, 5 runs (111 to 179 atoms): 500 to 1,006 s each on 16 vCPUs (AMD EPYC).", "r²SCAN relaxation in our DFT code, 2 runs (151 to 169 atoms): 172 to 410 s each on 16 vCPUs (AMD EPYC).", "r²SCAN single point in our DFT code, 2 runs (151 to 169 atoms): 108 to 280 s each on 16 vCPUs (AMD EPYC).", "structure search with the learned potential PET-MAD (124 atoms): 650 s on 16 vCPUs (Intel Xeon).", "r²SCAN relaxation of a contact's cell in our DFT code (124 atoms): 95 s on 16 vCPUs (Intel Xeon).", "r²SCAN single point of a contact's cell in our DFT code (124 atoms): 144 s on 16 vCPUs (Intel Xeon).", "r²SCAN single point of the bulk semiconductor in our DFT code (2 atoms): 9 s on 16 vCPUs (Intel Xeon).", "r²SCAN single points of the bulk references in our DFT code, 4 runs (2 to 8 atoms): 5 to 11 s each on 8 vCPUs (AMD EPYC, Intel Xeon).", "r²SCAN single points of the bulk references in our DFT code, 2 runs (2 atoms): 3 to 4 s each on 16 vCPUs (AMD EPYC)."]}